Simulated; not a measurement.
{"formula": "SrSi6", "space_group": "Cmcm", "property": "phonon-limited electrical resistivity", "method": {"name": "Harmonic phonons and their coupling to the electrons by linear response in r²SCAN, without spin–orbit coupling, and then the Boltzmann equation, whose result our own script scales to the converged plasma energy", "program": "dft", "known_error": "In our tests it gave 0.35 to 1.6 times the measured resistivities of 37 compounds, and typically 0.85 times."}, "notes": ["The mesh of phonons stands for a supercell 12 Å wide. The electrons' smearing of 0.4 eV, with which the phonons were calculated, can hide a weak charge-density wave. For the sums over the Fermi surface, the phonons and their coupling were interpolated onto a much denser mesh.", "The resistivity that is given without an axis is the inverse of the conductivity's mean over directions, the mean free path is a mean too, and the plasma energy a root mean square.", "In our tests on 20 superconductors, λ in r²SCAN was typically 1.5 times the value inferred from experiment."], "caution": "Some of these results are doubtful; see the notes after them.", "structure": {"cell": {"a": 4.471, "b": 10.272, "c": 11.758}, "sites": [["Sr", "4c", 0, 0.227, 0.25], ["Si", "8f", 0, 0.0581, 0.6479], ["Si", "8f", 0, 0.2533, 0.5383], ["Si", "8f", 0, 0.4774, 0.5998]], "relaxed_in": "r²SCAN", "starting_structure": "a calculated one from the Materials Project"}, "values": {"resistivity_300K_microohm_cm": 22, "resistivity_by_axis_300K_microohm_cm": {"a": 8.9, "b": 100, "c": 80}, "resistivity_rise_300K_percent_per_K": 0.39, "resistivity_77K_microohm_cm": 3.1, "resistivity_of_8nm_wire_along_best_of_three_axes_300K_microohm_cm": 13, "current_weighted_mean_free_path_300K_nm": 9.2, "drude_lifetime_300K_fs": 10, "electronic_thermal_conductivity_by_wiedemann_franz_300K_W_per_m_K": 33, "plasma_energy_eV": 4.7, "plasma_energy_by_axis_eV": {"a": 7.4, "b": 2.2, "c": 2.4}, "root_mean_square_fermi_speed_1e6_m_per_s": 0.79, "states_of_both_spins_at_fermi_level_per_eV_per_atom": 0.26, "electron_phonon_coupling_lambda": 0.47, "transport_electron_phonon_coupling": 0.47, "phonon_energy_below_which_half_of_the_transport_coupling_lies_meV": 17, "phonon_energy_below_which_half_of_the_resistivity_at_77K_lies_meV": 12}, "ground_state": {"method": "r²SCAN", "program": "dft", "energy_above_hull_meV_per_atom": 105, "magnetic_order": "none"}, "notes_on_the_results": {"notes": ["In μΩ cm, the resistivity is 1207 times the transport coupling, λ_tr, over the square of the plasma energy in eV, times 0.92 for how fully 300 K excites the phonons, and times 0.93 for the rest: the current favours the states that scatter least, and the bands change within kT of the Fermi level. The rise with temperature and the value at 77 K are by Ziman's formula, which at 77 K lay 10 to 80% above the full Boltzmann equation in our tests.", "The wire is a square one along a, the best of three directions at right angles, whose walls scatter every electron diffusely. Wires in other directions may differ: in our two tests on cubic metals, they gave up to 7% more in NiAl, and about twice as much in ReO₃.", "The mean free path isn't scaled to the converged plasma energy, and its convergence with the mesh for the Fermi surface wasn't checked. With an eighth of the points on the mesh for the Fermi surface, the resistivity comes out within 1%, and the wire's differs by under 1%. The full mesh's density of states is within 3% of the converged one. The phonons' own mesh wasn't refined. The phonons were calculated directly at none of the wavevectors that would double the primitive cell, so an instability there could be missed."]}, "run_times": {"this_property": ["r²SCAN single point, 2 runs (14 atoms): 9 s (30 k-points) and 20 s (384 k-points) on 4 vCPUs.", "r²SCAN relaxation (14 atoms, 180 k-points, 6 steps): 28 s on 4 vCPUs (Intel Xeon 6975P-C).", "r²SCAN relaxation (14 atoms, 384 k-points, 7 steps): 10 s on 16 vCPUs (AMD EPYC).", "r²SCAN DFPT electron–phonon coupling with its ground state, Boltzmann resistivity and Eliashberg equations (14 atoms, 243 k-points, 9-point q-mesh, 4,608-point fine k- and q-mesh): 23 min on 60 vCPUs (AMD EPYC).", "Together these used 23 vCPU-hours."]}}